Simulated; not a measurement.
{"step": "BH2OH* → BH2* + OH*", "face": "Mo(111)", "about": "Part of a network of reactions for the thermal atomic layer deposition of Mo on itself. The slab was cut from the crystal at rev-vdW-DF2's lattice (a = 3.149 Å), and is 9.7 Å thick, with its lowest 50% of atoms held. In rev-vdW-DF2 its surface energy is 8% above that of the lowest face that was tried, (110). In rev-vdW-DF2's tests of this slab with Cl, CO and an adatom, a finer k-mesh than the energies' moved an energy of adsorption by up to 0.03 eV (1.5%), a wider cell (where the site was the same) by 0.010 eV (0.6%), and more held layers by 0.06 eV (3.7%), where the percentages are of those energies' mean size.", "method": "Plane-wave PAW DFT in our DFT code. rev-vdW-DF2 made the structures and vibrations, from starts that learned potentials proposed, and r²SCAN+rVV10, optB88-vdW and RPBE are single points on those structures. optB88-vdW is close kin to rev-vdW-DF2, so their agreement shows little, and RPBE has no dispersion, so it binds large fragments too weakly. A star marks what is adsorbed. Each fragment is alone in its cell on a clean face, where a film that grows is crowded and rough. Energies are electronic, with no zero-point energy unless they say so. The slab is Mo84, with its lowest 42 atoms held, in a cell of 1.20 nm² by 25 Å, with a dipole correction. Its k-mesh is 2×2 shifted for structures and 3×3 shifted for energies, which are extrapolated from a Gaussian smearing of 0.2 eV. Each energy had a search for lower electronic states. rev-vdW-DF2's also tested for a magnet, and the other methods have spin only where it found one. Wavenumbers are with the slab held still, so by the reduced mass the stretch of a bond to one of its atoms is too low, by up to about half where that atom is much the lighter. Reactants and products are each at their lowest found, and apart, from runs that aren't among those timed here. Free molecules and solids were relaxed in rev-vdW-DF2 too, in cells and meshes of their own, and each method has one cutoff for them and the slab. Atoms count as bonded within 1.22 times the sum of their covalent radii plus 0.1 Å, and hollows of different stacking aren't told apart.", "search": "The learned potential PET-MAD began 18 scans and 40 guesses with the bonds half made, and refined the lowest, which it also tried at 24 other places. Another learned potential climbed from 32 copies of the lowest tops. DFT tried 2 of the lowest paths, and a lower one may exist. Moves between sites and conformers are taken to be faster than the step. One calculator jumped between all these structures, which is the likely cause of any warning on its trajectory's energy.", "known_errors": ["Against 15 barriers of small molecules on Ru, Rh, Ir and NiAl, derived from measurements (three are those of functionals that match molecular beams, one of them RPBE), the mean absolute error was 0.41 eV (46% of the mean size) in rev-vdW-DF2, 0.50 (55%) in r²SCAN+rVV10, 0.35 (39%) in optB88-vdW and 0.16 (18%) in RPBE. On average rev-vdW-DF2 put the 7 from the gas 0.56 eV (77%) too low, the 5 splittings on the surface 0.29 eV (31%) too low and the 3 recombinations 0.28 eV (22%) too high. In rev-vdW-DF2, 29 differences between them of over 0.2 eV (0.87 on average) were 58% off, and 86% had the right sign. So rev-vdW-DF2 missed our pass mark (0.2 eV and 25%, with differences under 50% off and 85% right in sign). RPBE met it. Trends between faces are barely tested. No measured case had a halogen, a precursor or a large ligand, or was on Mo or a silicide.", "A random 162 steps were searched again on PET-MAD alone, about three times as hard and from another seed. In rev-vdW-DF2 its top was over 0.1 eV lower (about 14% of a typical barrier) in 24, and that much higher in 11. Only 10 of the lower ones were converged saddles that lead to the products, and those were at most 0.5 eV lower.", "As a test of the program alone, VASP made r²SCAN+rVV10 single points on the same structures for 1099 steps of smaller fragments without spin. Its barriers differed from our DFT code's by a mean 0.004 eV (0.6% of their mean size), and by at most 0.03."], "outcome": "The top is a saddle that was converged on DFT's forces, with a negative curvature along its mode. DFT relaxations from its two sides gave the structures before and after it. Those could stop at 0.05 eV/Å, so either may be a shelf and no true minimum.", "top_above_the_reactants_eV": {"rev-vdW-DF2": 0.34, "r²SCAN+rVV10": 0.36, "optB88-vdW": 0.34, "RPBE": 0.27, "range": "0.09 eV, 27% of their mean size (0.02 eV without RPBE)"}, "top_above_the_free_molecule_eV": {"rev-vdW-DF2": -1.57, "r²SCAN+rVV10": -1.83, "optB88-vdW": -1.41, "RPBE": -0.89, "range": "0.94 eV, 66% of their mean size (0.42 eV without RPBE)", "signs": "agree"}, "reaction_energy_eV": {"rev-vdW-DF2": -0.44, "r²SCAN+rVV10": -0.54, "optB88-vdW": -0.45, "RPBE": -0.52, "range": "0.10 eV, 21% of their mean size (0.10 eV without RPBE)", "signs": "agree"}, "rates": {"about": "By transition-state theory, at kT/h over the highest in free energy of the top and the two sides, with no tunnelling, diffusion or count of equivalent paths. Where two fragments meet, a constant is per site, and is to be multiplied by both coverages. The adsorbate's atoms vibrate harmonically on a rigid slab, with imaginary modes and those under 50 cm⁻¹ raised to that, which understates the entropy of what is loosely bound.", "°C": [200, 300, 400], "forward": {"rev-vdW-DF2_zero_point_change_to_the_top_eV": -0.06, "rev-vdW-DF2_prefactor_over_the_top_at_300_°C_per_s": "1.0e+13", "log10_rate_constant_per_s": {"rev-vdW-DF2": [9.9, 10.5, 10.9], "r²SCAN+rVV10": [9.7, 10.3, 10.8], "optB88-vdW": [9.9, 10.5, 10.9], "RPBE": [10.7, 11.1, 11.5], "range": [1.0, 0.8, 0.7], "range_without_RPBE": [0.2, 0.2, 0.1]}}, "backward": {"rev-vdW-DF2_zero_point_change_to_the_top_eV": 0.0, "rev-vdW-DF2_prefactor_over_the_top_at_300_°C_per_s": "5.2e+12", "log10_rate_constant_per_s": {"rev-vdW-DF2": [4.4, 5.9, 6.9], "r²SCAN+rVV10": [3.1, 4.8, 6.0], "optB88-vdW": [4.3, 5.8, 6.8], "RPBE": [4.3, 5.8, 6.9], "range": [1.3, 1.1, 0.9], "range_without_RPBE": [1.3, 1.1, 0.9]}}, "from_the_gas": {"about": "Of an ideal gas that is trapped at every collision, and then either leaves or takes this step, on 15 sites a nm².", "collisions_per_site_and_s_at_10_Pa": [15000.0, 13000.0, 12000.0], "log10_chance_per_collision": {"rev-vdW-DF2": [0.0, 0.0, 0.0], "r²SCAN+rVV10": [0.0, 0.0, 0.0], "optB88-vdW": [0.0, 0.0, 0.0], "RPBE": [0.0, 0.0, 0.0], "range": [0.0, 0.0, 0.0], "range_without_RPBE": [0.0, 0.0, 0.0]}}}, "in_rev-vdW-DF2": {"apart": {"BH2OH*": "B to 3 Mo; H to 1 Mo (×2); O to 1 Mo", "BH2*": "B to 4 Mo; H to 1 Mo (×2)", "OH*": "O to 2 Mo"}, "along_the_path": {"before": {"eV_against_the_top_on_the_structures_mesh": -0.34, "parting_B1–O4_Å": 1.53, "bonded": "B to 3 Mo; H to 1 Mo (×2); O to 1 Mo"}, "top": {"eV_against_the_top_on_the_structures_mesh": 0.0, "parting_B1–O4_Å": 2.07, "bonded": "B to 4 Mo; H to 1 Mo (×2); O to 1 Mo"}, "after": {"eV_against_the_top_on_the_structures_mesh": -0.62, "parting_B1–O4_Å": 3.52, "bonded": "B to 4 Mo; H to 1 Mo (×2); O to 1 Mo"}}, "at_the_top": {"bonds_to_the_slab_Å": {"B1–Mo(s)": [2.28, 2.46, 2.46, 2.74], "H2–Mo(s)": [1.94], "H3–Mo(s)": [1.94], "O4–Mo(s)": [2.03]}, "own_bonds_Å": {"B1–H2": 1.29, "B1–H3": 1.3, "O4–H5": 0.98}, "bader_charge_e": -1.07, "bader_charges_e": {"B1": 0.63, "H2": -0.55, "H3": -0.56, "O4": -1.13, "H5": 0.54}, "work_function_eV": {"clean": 4.27, "with_it": 4.25}, "d_band_centre_of_the_bonded_atoms_when_clean_eV": -0.15, "largest_move_of_a_slab_atom_Å": 0.1, "wavenumbers_cm-1": "336i 115 178 338 408 459 509 558 590 728 1169 1396 1827 1853 3617", "structure_Å": "B1 0.00 0.00 0.74; H2 0.99 -0.39 1.48; H3 -0.50 0.94 1.49; O4 -1.15 -1.34 1.82; H5 -1.77 -0.81 2.35; Mo(s) -0.19 -0.23 -1.51; Mo(s) 1.53 1.75 -0.71; Mo(s) 2.25 -0.69 0.04; Mo(s) -1.02 2.13 0.04; Mo(s) -1.83 -2.13 0.08"}}, "notes": ["No barrier was sought between the gas and its adsorbed state."], "run_times": ["a search for a fragment's poses with the learned potential PET-MAD (89 atoms): 268 s on 16 vCPUs (Intel Xeon).", "a search for a step's saddles with the learned potential PET-MAD (89 atoms): 426 s on 16 vCPUs (Intel Xeon).", "rev-vdW-DF2 search for a saddle and its ends in our DFT code, with the learned potential PET-MAD choosing the steps (89 atoms): 1,331 s on 16 vCPUs (Intel Xeon).", "rev-vdW-DF2 relaxation of a slab in our DFT code (84 atoms): 71 s on 16 vCPUs (Intel Xeon).", "rev-vdW-DF2 single point on a slab in our DFT code, with a search for lower electronic states, 3 runs (84 to 89 atoms): 55 to 929 s each on 16 vCPUs (AMD EPYC, Intel Xeon).", "r²SCAN+rVV10 single point on a slab in our DFT code, with a search for lower electronic states, 2 runs (84 to 89 atoms): 183 to 214 s each on 16 vCPUs (AMD EPYC).", "optB88-vdW single point on a slab in our DFT code, with a search for lower electronic states, 2 runs (84 to 89 atoms): 81 to 140 s each on 16 vCPUs (Intel Xeon).", "RPBE single point on a slab in our DFT code, with a search for lower electronic states, 2 runs (84 to 89 atoms): 79 to 168 s each on 16 vCPUs (AMD EPYC, Intel Xeon).", "searches for saddles and their ends with a learned potential, and not DFT (89 atoms): 16 s on one shared H100.", "rev-vdW-DF2 force constants of an adsorbate by finite differences in our DFT code (89 atoms): 1,898 s on 16 vCPUs (Intel Xeon)."]}